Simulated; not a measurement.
{"property": "hyperfine couplings of a paramagnetic defect, as ESR and ENDOR would see them", "host": "4H-SiC", "formula": "SiC", "defect": "Be on a site of Si next to S on a site of C", "symbol": "Be_Si–S_C", "charge": 1, "spin_S": "1/2", "lies_on": "the hexagonal site of Si and the quasi-cubic site of C", "method": "Every coupling is calculated by DFT, and not measured, in the plane-wave PAW program VASP 6.6.1 (a patched build), with the tensors as in Szász, Hornos, Marsman and Gali (Phys. Rev. B 88, 075202). Each is under its method's name: the screened hybrid HSE06; DD-PBE0, an unscreened hybrid with a share of 1/ε∞ = 0.151 of exact exchange (with ε∞ from r²SCAN in our DFT code); the meta-GGA r²SCAN; or the GGA PBEsol. With less exact exchange a trapped carrier tends to spread further. The cell has 160 sites, on r²SCAN's lattice from our DFT code, with the Γ point alone, a cutoff of 400 eV and the PAW files Be_sv, C, S_GW and Si_GW. The starting structure and the spin came from an earlier search over sites, shapes and spins, in r²SCAN and HSE06 in our DFT code. HSE06 relaxed it at that spin, aiming at forces under 0.05 eV/Å. Each method was then made self-consistent at that one structure and spin, from HSE06's orbitals. To show the one k-point's error, which is probably smaller in the hybrids, PBEsol was also run on a 2×2×2 Monkhorst–Pack mesh. The contact term includes VASP's perturbative term for the core's polarisation at C, which VASP finds with a GGA's potential in every method. It leaves out the frozen core's polarisation at S and Si. The calculation is scalar-relativistic, with no spin–orbit coupling, and so has no g shift and no orbital term. It has no vibrations either. Nuclear spins, moments and abundances are from EasySpin's table, after Stone (IAEA INDC(NDS)-0658 and 0650).", "lab_check": "For nuclei other than transition-metal guests' own, the method passed its check against 73 measured couplings of 45 centres: HSE06's median error in a coupling's size was 7%, with 65 within 30%. DD-PBE0's was 7%, r²SCAN's 10% and PBEsol's 19%. HSE06's median error in 16 measured quadrupole couplings' sizes was 8%, and 58 of 71 centres had the point group of their source's model. Signs weren't checked, and many of the measured values were read from abstracts or from others' tables. Another 8 measured centres have no finished calculation.", "known_error": "In tests in HSE06 on a few centres, the largest coupling of the atom with the most spin changed by up to 7% in a cell twice as large (5 centres, in SiC, AlN, Si₃N₄ and HfO₂), by up to 3% with a higher cutoff and finer grids (9 centres), and by under 1% when relaxed further (10). In the first two of those tests, weaker couplings changed by up to 11% and 6%. All of those were at the Γ point. For five more centres in smaller cells of InGaZnO₄, In₂O₃ and ZnO, three of them at a mean-value point, the higher cutoff and finer grids changed none by over 4%. In narrower gaps the spin reaches further, and the errors are larger: for Se⁺ in Si, in PBEsol, 512 sites on a mesh changed the nearest Si's coupling by about 20%, and a weaker one by over a factor of two. Each PAW file was tested on a few small radicals or free ions, against all-electron X2C in PySCF in the same functional, with the coupling's operator by our own code. Each isotope below has VASP's error in a for the worst test with s-like spin, and for the worst with pure p or d spin, whose a comes from polarisation alone, where there was such a test. Those errors are percentages of the all-electron HSE06 value, and a positive one lies on the side away from zero. With p or d spin, much of r²SCAN's and PBEsol's difference from HSE06 in a is this error in the core's treatment, so b and the atoms' spins compare the functionals more fairly. The field gradients weren't tested in that way. Quadrupole couplings of B, Zn, Ga, Ge and In may be somewhat off. Searching 61 defects again, with three times the random moves, found a lower state at 7 of their 183 stable charges (4%).", "definitions": "Couplings are for H = S·A·I, with the state's whole spin S, and include the sign of the isotope's magnetic moment. The isotropic part a is the contact term. The axial part b is half of the dipolar principal value of largest size, so an axial tensor has a + 2b along its axis and a − b across it. At g = 2, 28.0 MHz splits a line by 1 mT. Vzz is the electric field gradient's principal value of largest size, and η is |Vxx − Vyy|/|Vzz|. In the methods other than HSE06, b and Vzz are from the principal values whose axes lie nearest to HSE06's. An atom's spin is the net spin, in electrons, of all the space that is nearer to it than to any other atom, so a vacancy's is shared among its neighbours. The parts by angular momentum are those within its PAW sphere, which misses much of a diffuse orbital and can take in some of a neighbour's. Places are in Å from the defect's middle. They and the axes are in the Cartesian frame of the primitive cell below. A small v is a vacancy.", "notes": ["The quadrupole coupling of Be may be somewhat too large, through its PAW file.", "In r²SCAN the a of Be is a little rough. "], "structure_in_HSE06": {"in_words": "One Be lies 0.34 Å from a 4-fold site of Si, with 3 C at 1.77 to 2.08 Å and 1 S at 2.09 Å. One S lies on a 4-fold site of C, with 1 Be at 2.09 Å and 3 Si at 2.17 to 2.19 Å. Those two atoms are 2.09 Å apart.", "atoms_as_element_x_y_z_spin": ["Be 0.87 -0.42 0.40 0.07", "S -0.87 0.42 -0.40 0.03", "C 2.16 0.48 -0.41 0.04", "C 0.60 -0.41 2.15 0.04", "C 0.59 -2.30 -0.44 0.47", "Si -2.69 -0.52 0.31 0.00", "Si -0.95 0.49 -2.58 0.00", "Si -0.94 2.48 0.31 0.00"]}, "spin_on_all_atoms_by_element": {"HSE06": {"Be": 0.07, "C": 0.87, "S": 0.03, "Si": 0.04}, "DD-PBE0": {"Be": 0.06, "C": 0.87, "S": 0.02, "Si": 0.05}, "r²SCAN": {"Be": 0.05, "C": 0.89, "S": 0.02, "Si": 0.03}, "PBEsol": {"Be": 0.04, "C": 0.86, "S": 0.02, "Si": 0.08}, "PBEsol on the mesh": {"Be": 0.05, "C": 0.84, "S": 0.02, "Si": 0.09}}, "isotopes": {"³³S": {"I": "3/2", "γ/2π_MHz/T": 3.272, "Q_barn": -0.0678, "natural_abundance_percent": 0.76, "tests_on_radicals": {"with s-like spin": {"all_electron_a_in_HSE06_MHz": 230, "VASP's_error_percent": {"HSE06": 1, "r²SCAN": -3, "PBEsol": 3}}, "with pure p spin": {"all_electron_a_in_HSE06_MHz": 34.3, "VASP's_error_percent": {"HSE06": -1, "r²SCAN": -18, "PBEsol": 18}}, "VASP's_error_in_b_in_HSE06_percent": 0}}, "⁹Be": {"I": "3/2", "γ/2π_MHz/T": -5.983, "Q_barn": 0.0529, "natural_abundance_percent": 100.0, "tests_on_radicals": {"with s-like spin": {"all_electron_a_in_HSE06_MHz": -180, "VASP's_error_percent": {"HSE06": 0, "r²SCAN": -8, "PBEsol": 1}}, "VASP's_error_in_b_in_HSE06_percent": -4}}, "¹³C": {"I": "1/2", "γ/2π_MHz/T": 10.708, "natural_abundance_percent": 1.07, "tests_on_radicals": {"with s-like spin": {"all_electron_a_in_HSE06_MHz": 288, "VASP's_error_percent": {"HSE06": 1, "r²SCAN": 9, "PBEsol": 5}}, "with pure p spin": {"all_electron_a_in_HSE06_MHz": 83.2, "VASP's_error_percent": {"HSE06": 5, "r²SCAN": 40, "PBEsol": 19}}, "VASP's_error_in_b_in_HSE06_percent": 3}}, "²⁹Si": {"I": "1/2", "γ/2π_MHz/T": -8.465, "natural_abundance_percent": 4.6832, "tests_on_radicals": {"with s-like spin": {"all_electron_a_in_HSE06_MHz": -416, "VASP's_error_percent": {"HSE06": 1, "r²SCAN": -5, "PBEsol": 2}}, "with pure p spin": {"all_electron_a_in_HSE06_MHz": -145, "VASP's_error_percent": {"HSE06": 3, "r²SCAN": -15, "PBEsol": 8}}, "VASP's_error_in_b_in_HSE06_percent": -1}}}, "about_the_shells": "No symmetry was imposed on the runs. The approximate point group has those of the crystal's operations that keep the nearby atoms within 0.07 Å (0.2 Å in a flexible network, if its bonds match), and the main spins and their couplings within 15%, in HSE06 or on a mesh if one was run. Spins and tensors are averaged over it, since the supercell and its k-point often have less symmetry than the defect. Where they split like nuclei by more than that, the group found is too low. A shell is the nuclei of one element that lie about as far from the defect's middle and whose principal values match within about 5% of the largest, by symmetry or by chance. Its values are their mean, and its place, neighbours and axis are those of one of them. Only the defect's own atoms, those with the most spin and the most strongly coupled are given, and none that lies nearly as close to the defect's image in the next cell. The values are for one frozen structure, whose spin can be gathered on fewer atoms than ESR finds. A real centre that hops or tunnels between like distortions shows their average, and one on another of the host's sites may differ.", "approximate_point_group": "C1", "shells": [{"nucleus": "³³S", "count": 1, "role": "the defect's own", "place_Å": "-0.87 0.42 -0.40", "from_the_nearest_atom_with_the_most_spin_Å": 3.08, "neighbours": "1 Be at 2.09 Å and 3 Si at 2.17 to 2.19 Å", "spin_on_each_atom": {"HSE06": 0.025, "DD-PBE0": 0.024, "r²SCAN": 0.023, "PBEsol": 0.02, "PBEsol on the mesh": 0.017}, "spin_in_its_sphere_in_HSE06": {"s": 0.001, "p": 0.018, "d": 0.001}, "isotropic_a_MHz": {"HSE06": 4.49, "DD-PBE0": 3.14, "r²SCAN": 5.39, "PBEsol": 1.62, "PBEsol on the mesh": 1.98}, "axial_b_MHz": {"HSE06": 3.2, "DD-PBE0": 3.02, "r²SCAN": 2.8, "PBEsol": 2.52, "PBEsol on the mesh": 1.72}, "principal_values_in_HSE06_MHz": [10.9, 1.35, 1.23], "axis_of_b_in_HSE06": "-0.43 0.90 0.01", "quadrupole_coupling_eQVzz/h_MHz": {"HSE06": 9.41, "DD-PBE0": 9.61, "r²SCAN": 9.8, "PBEsol": 9.8, "PBEsol on the mesh": 9.16}, "η_in_HSE06": 0.16}, {"nucleus": "⁹Be", "count": 1, "role": "the defect's own", "place_Å": "0.87 -0.42 0.40", "from_the_nearest_atom_with_the_most_spin_Å": 2.08, "neighbours": "2 C at 1.77 Å and 1 S at 2.09 Å", "spin_on_each_atom": {"HSE06": 0.067, "DD-PBE0": 0.059, "r²SCAN": 0.052, "PBEsol": 0.045, "PBEsol on the mesh": 0.054}, "spin_in_its_sphere_in_HSE06": {"s": -0.001, "p": 0.033}, "isotropic_a_MHz": {"HSE06": 2.71, "DD-PBE0": 2.37, "r²SCAN": 3.11, "PBEsol": 1.22, "PBEsol on the mesh": 1.3}, "axial_b_MHz": {"HSE06": -1.99, "DD-PBE0": -1.74, "r²SCAN": -1.63, "PBEsol": -1.19, "PBEsol on the mesh": -1.38}, "principal_values_in_HSE06_MHz": [4.83, 4.58, -1.27], "axis_of_b_in_HSE06": "0.18 0.89 0.41", "quadrupole_coupling_eQVzz/h_MHz": {"HSE06": -1.68, "DD-PBE0": -1.61, "r²SCAN": -1.56, "PBEsol": -1.44, "PBEsol on the mesh": -1.47}, "η_in_HSE06": 0.47}, {"nucleus": "¹³C", "count": 1, "role": "the one with the most spin in HSE06", "place_Å": "0.59 -2.30 -0.44", "neighbours": "3 Si at 1.87 Å and 1 Be at 2.08 Å", "spin_on_each_atom": {"HSE06": 0.467, "DD-PBE0": 0.406, "r²SCAN": 0.39, "PBEsol": 0.275, "PBEsol on the mesh": 0.305}, "spin_in_its_sphere_in_HSE06": {"s": 0.015, "p": 0.251}, "isotropic_a_MHz": {"HSE06": 46.1, "DD-PBE0": 36.7, "r²SCAN": 63.4, "PBEsol": 22.9, "PBEsol on the mesh": 25.7}, "core's_part_of_a_in_HSE06_MHz": -51.1, "axial_b_MHz": {"HSE06": 44.5, "DD-PBE0": 39.1, "r²SCAN": 38.3, "PBEsol": 25.9, "PBEsol on the mesh": 28.7}, "principal_values_in_HSE06_MHz": [135, 1.57, 1.53], "axis_of_b_in_HSE06": "-0.05 0.96 0.28"}, {"nucleus": "²⁹Si", "count": 1, "place_Å": "2.15 -3.05 0.25", "from_the_nearest_atom_with_the_most_spin_Å": 1.87, "neighbours": "4 C at 1.87 to 1.90 Å", "spin_on_each_atom": {"HSE06": 0.006, "DD-PBE0": 0.007, "r²SCAN": 0.004, "PBEsol": 0.008, "PBEsol on the mesh": 0.008}, "spin_in_its_sphere_in_HSE06": {"s": -0.003, "p": -0.003, "d": 0.01}, "isotropic_a_MHz": {"HSE06": 26.9, "DD-PBE0": 22.5, "r²SCAN": 22.6, "PBEsol": 12.8, "PBEsol on the mesh": 12.8}, "axial_b_MHz": {"HSE06": -1.68, "DD-PBE0": -1.48, "r²SCAN": -1.41, "PBEsol": -1.02, "PBEsol on the mesh": -0.86}, "principal_values_in_HSE06_MHz": [29.6, 27.7, 23.6], "axis_of_b_in_HSE06": "0.71 -0.66 0.23"}, {"nucleus": "¹³C", "count": 1, "place_Å": "2.12 -4.84 -0.41", "from_the_nearest_atom_with_the_most_spin_Å": 2.97, "neighbours": "4 Si at 1.88 to 1.90 Å", "spin_on_each_atom": {"HSE06": 0.073, "DD-PBE0": 0.071, "r²SCAN": 0.069, "PBEsol": 0.059, "PBEsol on the mesh": 0.055}, "spin_in_its_sphere_in_HSE06": {"s": 0.003, "p": 0.044}, "isotropic_a_MHz": {"HSE06": 12.1, "r²SCAN": 15.1, "PBEsol": 6.55, "PBEsol on the mesh": 9.26}, "core's_part_of_a_in_HSE06_MHz": -9.1, "axial_b_MHz": {"HSE06": 8.14, "DD-PBE0": 7.88, "r²SCAN": 7.77, "PBEsol": 6.4, "PBEsol on the mesh": 5.74}, "principal_values_in_HSE06_MHz": [28.4, 4.08, 3.89], "axis_of_b_in_HSE06": "-0.26 0.96 0.14"}, {"nucleus": "²⁹Si", "count": 1, "place_Å": "-0.96 -3.07 0.25", "from_the_nearest_atom_with_the_most_spin_Å": 1.87, "neighbours": "4 C at 1.87 to 1.89 Å", "spin_on_each_atom": {"HSE06": 0.003, "DD-PBE0": 0.004, "r²SCAN": 0.001, "PBEsol": 0.006, "PBEsol on the mesh": 0.007}, "spin_in_its_sphere_in_HSE06": {"s": -0.003, "p": -0.005, "d": 0.009}, "isotropic_a_MHz": {"HSE06": 25.8, "DD-PBE0": 21.8, "r²SCAN": 22.4, "PBEsol": 13.2, "PBEsol on the mesh": 13.8}, "axial_b_MHz": {"HSE06": -0.79, "DD-PBE0": -0.78, "r²SCAN": -0.75, "PBEsol": -0.64, "PBEsol on the mesh": -0.77}, "principal_values_in_HSE06_MHz": [27.4, 25.8, 24.2]}, {"nucleus": "²⁹Si", "count": 1, "place_Å": "0.60 -2.17 -2.31", "from_the_nearest_atom_with_the_most_spin_Å": 1.87, "neighbours": "4 C at 1.87 to 1.89 Å", "spin_on_each_atom": {"HSE06": 0.002, "DD-PBE0": 0.003, "r²SCAN": 0.0, "PBEsol": 0.005, "PBEsol on the mesh": 0.006}, "spin_in_its_sphere_in_HSE06": {"s": -0.003, "p": -0.006, "d": 0.008}, "isotropic_a_MHz": {"HSE06": 24.2, "DD-PBE0": 20.4, "r²SCAN": 21.1, "PBEsol": 12.6, "PBEsol on the mesh": 13.5}, "axial_b_MHz": {"HSE06": 0.57, "DD-PBE0": 0.45, "r²SCAN": 0.53, "PBEsol": 0.22, "PBEsol on the mesh": 0.28}, "principal_values_in_HSE06_MHz": [25.3, 24.0, 23.3], "axis_of_b_in_HSE06": "-0.05 0.99 -0.14"}, {"nucleus": "¹³C", "count": 1, "place_Å": "-0.95 -4.85 -0.40", "from_the_nearest_atom_with_the_most_spin_Å": 2.98, "neighbours": "4 Si at 1.88 to 1.89 Å", "spin_on_each_atom": {"HSE06": 0.049, "DD-PBE0": 0.05, "r²SCAN": 0.05, "PBEsol": 0.044, "PBEsol on the mesh": 0.048}, "spin_in_its_sphere_in_HSE06": {"s": 0.002, "p": 0.03}, "isotropic_a_MHz": {"r²SCAN": 10.6, "PBEsol": 4.7, "PBEsol on the mesh": 7.03}, "core's_part_of_a_in_HSE06_MHz": -6.14, "axial_b_MHz": {"HSE06": 5.58, "DD-PBE0": 5.58, "r²SCAN": 5.67, "PBEsol": 4.84, "PBEsol on the mesh": 5.08}, "principal_values_in_HSE06_MHz": [19.4, 2.75, 2.5], "axis_of_b_in_HSE06": "0.22 0.95 0.20"}], "agreement_between_methods": {"about": "Each is against HSE06. The overlap is 1 − Σ|s − s′|/Σ(|s| + |s′|) over all atoms, and is 1 where their spins are the same. The counts and the mean are over the shells above that have a principal value of 5 MHz or more in HSE06, and the mean is of the changes' sizes, in the principal value whose axis lies nearest to that of HSE06's largest.", "DD-PBE0": {"overlap_of_the_atoms'_spins": 0.93, "shells_with_the_same_sign_of_a": "7 of 7", "same_strongest_shell": true, "mean_change_in_the_largest_principal_value_percent": 14}, "r²SCAN": {"overlap_of_the_atoms'_spins": 0.89, "shells_with_the_same_sign_of_a": "7 of 7", "same_strongest_shell": true, "mean_change_in_the_largest_principal_value_percent": 9}, "PBEsol": {"overlap_of_the_atoms'_spins": 0.76, "shells_with_the_same_sign_of_a": "7 of 7", "same_strongest_shell": true, "mean_change_in_the_largest_principal_value_percent": 42}}, "host_crystal": {"space_group": "P6_3mc", "primitive_cell_Å": ["3.0779 0.0000 0.0000", "-1.5390 2.6655 0.0000", "0.0000 0.0000 10.0772"], "supercell_matrix": [[0, 4, 0], [2, -1, -1], [-5, -2, 0]], "nearest_image_Å": 12.3}, "run_times": ["a rough start in PBEsol or PBEsol+U, an HSE06 relaxation, and the couplings in HSE06 and then in the three other methods, and in PBEsol on a mesh, in VASP (160 atoms): 8,086 s on 16 vCPUs (AMD EPYC)."]}